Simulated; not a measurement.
{"formula": "TaPt9In2", "space_group": "P4/mmm", "property": "optical response and colour of a metal", "method": {"name": "r²SCAN", "program": "dft", "known_error": "In our tests on 21 metals, its reflectance near 633 nm missed the measured one by 4 percentage points in the median, but by 19 to 28 in copper, TiN and AuAl₂, and in an earlier test by 38 in VN."}, "notes": ["The spectrum is that of independent particles, without local fields or spin–orbit coupling. The free electrons' damping isn't calculated, but taken as 0.1 eV. The transitions between bands are smeared by 0.1 eV, and their lifetimes, which would smooth peaks and dips, are left out.", "A reflectance is a flat surface's at normal incidence, and the colour is that of its mirror reflection in daylight. They and ε are means over polarisations. The film is free-standing and has that mean ε, and the sunlight is AM1.5G. The sphere is far smaller than the wavelength, and a value for a range is a mean over photon energy.", "The lowest plasmon is taken as the first energy at which ε₁ rises through zero with an ε₂ under 2, or under 5 if that zero is sharp. The strongest peak of energy loss can lie far higher. Over 8 eV ε₁ often grazes zero, so the plasmon can be many eV wide, and another zero could have counted. Its energy hasn't been tested against measurement."], "values": {"unscreened_plasma_energy_of_free_electrons_eV": 2.86, "polarisation_of_plasmon_and_onset": "none, as they are those of the mean ε", "lowest_plasmon_eV": 23.3, "interband_onset_eV": null, "reflectance_percent": {"450 nm": 61, "550 nm": 65, "633 nm": 61, "650 nm": 60}, "permittivity_at_633_nm": {"ε1": 11, "ε2": 39}, "interband_ε2": {"0.5 eV": 22, "0.75 eV": 31, "1 eV": 33, "1.25 eV": 33, "1.5 eV": 40, "2 eV": 40, "3 eV": 18, "5 eV": 7.3}, "colour_CIELAB": {"L*": 84, "a*": -4, "b*": 2, "C*": 4}, "sunlight_absorbed_by_an_opaque_piece_percent": 40, "daylight_through_a_10_nm_film_percent": 10, "width_of_hyperbolic_range_eV": 0.0, "absorption_of_a_small_sphere_in_water_um2_per_um3": {"400 to 700 nm": 9.6, "700 to 1350 nm": 2.5}, "mean_interband_ε2_from_800_to_2500_nm": 32}, "structure": {"cell": {"a": 4.004, "c": 11.969}, "sites": [["Ta", "1a", 0, 0, 0], ["Pt", "1c", 0.5, 0.5, 0], ["Pt", "2e", 0, 0.5, 0.5], ["Pt", "2h", 0.5, 0.5, 0.3295], ["Pt", "4i", 0, 0.5, 0.158], ["In", "2g", 0, 0, 0.335]], "relaxed_in": "r²SCAN", "starting_structure": "a calculated one from the Alexandria database"}, "ground_state": {"method": "r²SCAN", "program": "dft", "energy_above_hull_meV_per_atom": 0, "magnetic_order": "none"}, "notes_on_the_results": {"notes": ["The free electrons' plasma energy is 2.86 eV (2.9 across c and 2.8 along c). The mean ε₁ first rises through zero at 0.41 eV, but with an ε₂ of 32 that is too damped to count as a plasmon. The lowest zero that is sharp, or has little loss, is the plasmon at 23.30 eV.", "Up to 8 eV, the mean ε₂ of the transitions between bands has a local peak of 43 at 2.1 eV. It is already over 1 at 0.3 eV, the lowest energy that is looked at, so no onset is given. A clear window, in which it stays under 1 just above the plasmon, is looked for only where the plasmon lies under 5 eV.", "The absorption of a small sphere of it in water has no strong, clear peak between 0.5 and 5 eV, but rises to 71 μm² per μm³ by 5 eV. The sphere's plasmon needs ε₁ near −3.5 and a small ε₂.", "From 6.95 eV to 7.56 eV, ε₁ is negative for one polarisation and positive for another, and that is the widest of several such stretches. But to count as hyperbolic it has to be larger in size than ε₂ in both, and no such range is 0.05 eV wide. Within that stretch it comes nearest at 7.40 eV, where ε is −0.47 + 5.8i across c and 0.49 + 6.2i along c."]}, "run_times": {"this_property": ["r²SCAN single point with independent-particle optics (12 atoms, 324 k-points, 162-point k-mesh for the optics, 211 bands, k·p interpolation between the k-points): 2.7 min on 4 vCPUs (AMD EPYC)."]}}